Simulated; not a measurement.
{"formula": "Zr3Pd4Bi4", "space_group": "I-42m", "property": "band gap", "method": {"name": "HSE06, without phonons or spin–orbit coupling, but for the values that name the coupling", "program": "dft", "known_error": "In our tests on nine compounds of Pd, Pt or Ir without moments, none an oxide, fluoride or chloride, HSE06 missed the measured gap by 0.3 eV on average, either way."}, "notes": ["HSE06's band edges were sought on its k-mesh, at points where the ground state's bands lie at or near their edges, and where its own levels pointed to a narrower gap. So a place that symmetry doesn't fix is usually taken from those bands, and is only rough.", "The change that spin–orbit coupling makes to the gap is from HSE06 made self-consistent with it.", "Coordinates of k are in the reciprocal axes of the conventional cell."], "structure": {"cell": {"a": 6.483, "c": 12.716}, "sites": [["Zr", "2a", 0, 0, 0], ["Zr", "4d", 0, 0.5, 0.25], ["Pd", "8i", 0.234, 0.234, 0.1298], ["Bi", "4c", 0, 0.5, 0], ["Bi", "4e", 0, 0, 0.2675]], "relaxed_in": "r²SCAN", "starting_structure": "a calculated one from the Open Quantum Materials Database"}, "values": {"band_gap_eV": 0.55, "gap_type": "indirect", "valence_top_at": "zone-boundary point k = (0.5, 0.5, 0)", "conduction_bottom_at": "zone-boundary point k = (0, 0, 1)", "least_direct_gap_eV": 1.24, "least_direct_gap_at": "near k = (0.14, 0.14, 0)", "band_gap_with_spin_orbit_eV": 0.54, "least_direct_gap_with_spin_orbit_eV": 1.1}, "ground_state": {"method": "r²SCAN", "program": "dft", "energy_above_hull_meV_per_atom": 0, "band_gap_eV": 0.46, "band_gap_with_spin_orbit_eV": 0.45, "magnetic_order": "none"}, "run_times": {"this_property": ["HSE06 single point with band energies, 2 runs (11 atoms): 17 s (16 k-points, bands at 1 k-point) and 71 s (75 k-points, bands at 9 k-points) on 16 vCPUs (AMD EPYC).", "HSE06+SOC single point with band energies (11 atoms, 16 k-points, bands at 1 k-point): 2.7 min on 16 vCPUs (AMD EPYC).", "Together these used 66 vCPU-minutes."]}}